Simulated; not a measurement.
{"formula": "RbNaS", "space_group": "P4/nmm", "property": "point defect", "of": {"defect": "Mg on Na's site"}, "method": {"name": "DD-RSH-CAM supercell at one k-point, with the atoms held where r²SCAN+rVV10 left them after a search in PBEsol, and corrected for its size", "program": "VASP 6.6.1, with our DFT code for the band gap and the permittivities, and pydefect 0.10.1 for the correction", "known_error": "Seventeen donors' levels were 0.19 eV from measured ones on average, but the six deeper than 0.1 eV were 0.4 off and the worst 1.7."}, "notes": ["Charges from +1 to −1 were calculated, in a supercell of 48 atoms whose images lie 12.0 Å apart. There, at one mean-value k-point, away from Γ, VASP relaxed eleven defect structures with PBEsol, and then, with r²SCAN+rVV10, the best at each charge that the defect held. A relaxation stops, often at its first step in the second functional, once it is predicted to gain under 4 meV more in the first or 8 meV in the second, and that gain is counted. One that runs out of steps may have up to 50 meV left. The size correction (after Kumagai and Oba) uses a static permittivity of 6.9 to 7.6 by axis.", "Only the nearest neighbours are listed, so longer bonds may be left out.", "A shallow level's depth isn't the hybrid's own, since the model takes its mass and permittivity from the study in r²SCAN.", "The remaining notes are on the crystal's structure and ground state.", "The gap in r²SCAN+rVV10 is typically 20 to 30% too narrow, by our tests."], "caution": "Some of these results are doubtful; see the notes after them.", "values": {"host_band_gap_eV": 4.77, "stable_charges": [1, 0], "further_charges_may_be_stable": true, "transition_levels": [{"charges": "+1/0", "above_valence_band_eV": 4.69, "below_conduction_band_eV": 0.08, "kind": "shallow donor"}]}, "structure": {"origin_choice": 2, "cell": {"a": 4.664, "c": 7.508}, "sites": [["Rb", "2c", 0.25, 0.25, 0.3509], ["Na", "2a", 0.75, 0.25, 0], ["S", "2c", 0.25, 0.25, 0.7943]], "relaxed_in": "r²SCAN+rVV10", "starting_structure": "a measured one from the Crystallography Open Database"}, "ground_state": {"method": "r²SCAN+rVV10", "program": "our DFT code", "energy_above_hull_meV_per_atom": 0, "magnetic_order": "none"}, "notes_on_the_results": {"notes": ["VASP then ran DD-RSH-CAM on two of the defect's structures and on the perfect cell, with the atoms held. Those are the states that were stable in r²SCAN or might become so, and the hybrid hasn't tested any other charge. The valence-band top is the perfect cell's highest level, moved by r²SCAN's step from its k-point to the true top, and the gap of 4.8 eV is DD-RSH-CAM's by our DFT code. DD-RSH-CAM's share of exact exchange falls from 100% at short range to 30% at long range, which is the inverse of the crystal's electronic permittivity, and is half way between at 0.4 Å.", "As the Fermi level rises through the gap, the defect's charge goes from +1 to 0. (+1/0) is shallow: no deeper state of its electron was found, and a hydrogen-like model with a calculated band mass of 0.3 free-electron masses binds it by roughly 0.076 eV. No negative state was found to be stable in the gap.", "Counting from the valence-band top, the study from r²SCAN+rVV10's energies, in HSE06's gap of 3.5 eV, has (+1/0) shallow, about 0.076 eV from the conduction-band bottom by a hydrogen-like model.", "At a charge of +1, it has 4 S at 2.52 Å and 4 Na at 3.34 Å, where Na had 4 S at 2.80 Å and 4 Na at 3.30 Å.", "In DD-RSH-CAM some of the charge is in a band at a charge of 0, so that state is left out.", "At a charge of −1 the extra electrons spread widely from each of the search's usual starting structures that settled in PBEsol, whose conduction band lies too low. So four distorted starting structures were relaxed again at a k-point where that band lies 0.87 eV higher. The lowest structure that kept those electrons localised was relaxed in r²SCAN+rVV10 at the usual k-point, but gave no such state there. A DX centre isn't ruled out.", "These further numbers aren't settled. A state at a charge of 0 isn't counted, since some of the charge is in a band. If it is counted, then by DD-RSH-CAM's own states, at +1 and 0, (+1/0) lies 0.29 eV below the conduction-band bottom. The energy of so spread an electron depends on the cell. At its one k-point, the perfect crystal's lowest empty level lies 0.55 eV above the conduction-band bottom, and the electron gains up to 0.49 eV by exchange with itself.", "The remaining notes are on the crystal's structure and ground state.", "Learned potentials relaxed some other structures of this formula and put them higher, and DFT didn't calculate them, so one may still be lower."]}, "run_times": {"this_property": ["Our DFT code, r²SCAN DFPT permittivity and Born charges with their ground state (6 atoms, 75 k-points, further k-points of its own for the field's response): 13 s on 4 vCPUs (AMD EPYC).", "Our DFT code, RPA@r²SCAN dielectric matrix at one q-point with its ground state (6 atoms, 4 k-points, 681 empty bands, 150 eV screening cutoff): 18 s on 16 vCPUs (Intel Xeon).", "Our DFT code, DD-RSH-CAM single point (6 atoms, 75 k-points): 19 s on 16 vCPUs (Intel Xeon).", "Our DFT code, DD-RSH-CAM's screened stand-in single point with band energies (6 atoms, 75 k-points, bands at 1 k-point): 25 s on 16 vCPUs (Intel Xeon).", "Our DFT code, r²SCAN single point, 2 runs (6 atoms): 6 s (75 k-points) and 9 s (256 k-points) on 4 vCPUs (AMD EPYC).", "Our DFT code, r²SCAN single point with band energies, 3 runs (6 atoms, 75 k-points): from 4 s (bands at 5 k-points) to 10 s (bands at 63 k-points) on 4 vCPUs (AMD EPYC), summing to 22 s.", "Our DFT code, HSE06 single point (6 atoms, 32 k-points): 8 s on 16 vCPUs (Intel Xeon).", "Our DFT code, r²SCAN single point with band energies (6 atoms, 128 k-points, bands at 4 k-points): 5 s on 4 vCPUs (Intel Xeon).", "Our DFT code, r²SCAN DFPT Γ-point phonons, permittivity and Born charges with their ground state (6 atoms, 75 k-points, further k-points of its own for the field's response): 22 s on 4 vCPUs (Intel Xeon).", "pydefect, finite-size charge corrections, 12 runs: 2 to 4 s each on 4 vCPUs, summing to 33 s.", "Its runs, timed or not, include those on the perfect crystal, and the semilocal search for the defect's structures."]}}